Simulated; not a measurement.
{"series": "cyclo[C(CH3)N(CH3)SiN(CH3)]*, on the clean faces of conductors", "what_changes": "the face", "about": "These values are gathered from the members' own records, and the series may have further members that aren't given here. A pair of members is compared in the methods that have both. The methods disagree on it if two put it in opposite orders, each by more than any stated margin, and it's otherwise too close to tell if one is within that margin. Signs are counted likewise. A percentage is null where the mean size is within the margin. Agreement between methods doesn't show that they're right.", "quantities": [{"quantity": "the energy of 4 CH4(g) + 2 NH3(g) + SiH4(g) → cyclo[C(CH3)N(CH3)SiN(CH3)]* + 8.5 H2(g), in eV", "methods_and_checks": ["Plane-wave PAW DFT. rev-vdW-DF2 made the structures and vibrations, from starts that learned potentials proposed, and r²SCAN+rVV10, optB88-vdW and RPBE are single points on those structures. optB88-vdW is close kin to rev-vdW-DF2, so their agreement shows little, and RPBE has no dispersion, so it binds large fragments too weakly. A star marks what is adsorbed. Each fragment is alone in its cell on a clean face, where a film that grows is crowded and rough. Energies are electronic, with no zero-point energy unless they say so. Against 9 binding energies of H, O and small molecules on Ru, Rh and Ir, derived from measurements, the mean absolute error was 0.33 eV (29% of the mean size) in rev-vdW-DF2, 0.49 (43%) in r²SCAN+rVV10, 0.33 (29%) in optB88-vdW and 0.29 (25%) in RPBE. In rev-vdW-DF2, all of them were too strong. RPBE's error is mostly that of NH₃ and two alkanes, which it binds too weakly or not at all. In rev-vdW-DF2, 7 differences between them of over 0.2 eV (0.61 on average) were 25% off, and 100% had the right sign. So rev-vdW-DF2 missed our pass mark (0.2 eV and 25%, with differences under 50% off and 85% right in sign). Trends between faces are barely tested. No measured case had a halogen, a precursor or a large ligand, or was on Mo or a compound."], "members": [{"member": "Co(0001)", "rev-vdW-DF2": 2.56, "r²SCAN+rVV10": 3.34, "optB88-vdW": 2.6, "RPBE": 5.52}, {"member": "Ir(111)", "rev-vdW-DF2": 1.47, "r²SCAN+rVV10": 1.73, "optB88-vdW": 1.58, "RPBE": 4.45}, {"member": "Ni(111)", "rev-vdW-DF2": 2.42, "r²SCAN+rVV10": 3.02, "optB88-vdW": 2.42, "RPBE": 5.33}, {"member": "NiSi(010)", "rev-vdW-DF2": 2.57, "r²SCAN+rVV10": 3.03, "optB88-vdW": 2.62, "RPBE": 5.24}, {"member": "Ru(10-11)", "rev-vdW-DF2": 0.99, "r²SCAN+rVV10": 1.31, "optB88-vdW": 1.14, "RPBE": 3.9}], "agreement": {"margin": 0.05, "all methods but RPBE": {"on_each_member's_sign": {"agree": 5, "disagree": 0}, "on_each_pair's_order": {"agree": 8, "disagree": 0, "too_close_to_tell": 2}}, "all methods": {"on_each_member's_sign": {"agree": 5, "disagree": 0}, "on_each_pair's_order": {"agree": 8, "disagree": 1, "too_close_to_tell": 1}}, "r²SCAN+rVV10 against rev-vdW-DF2": {"on_each_member's_sign": {"agree": 5, "disagree": 0}, "on_each_pair's_order": {"agree": 8, "disagree": 0, "too_close_to_tell": 2}, "mean_difference": 0.484, "mean_absolute_difference_as_percent_of_the_mean_size": 24.2, "mean_absolute_difference_in_changes_between_members_as_percent_of_their_mean_size": 31.1}, "optB88-vdW against rev-vdW-DF2": {"on_each_member's_sign": {"agree": 5, "disagree": 0}, "on_each_pair's_order": {"agree": 9, "disagree": 0, "too_close_to_tell": 1}, "mean_difference": 0.07, "mean_absolute_difference_as_percent_of_the_mean_size": 3.5, "mean_absolute_difference_in_changes_between_members_as_percent_of_their_mean_size": 8.7}, "RPBE against rev-vdW-DF2": {"on_each_member's_sign": {"agree": 5, "disagree": 0}, "on_each_pair's_order": {"agree": 8, "disagree": 1, "too_close_to_tell": 1}, "mean_difference": 2.89, "mean_absolute_difference_as_percent_of_the_mean_size": 144.2, "mean_absolute_difference_in_changes_between_members_as_percent_of_their_mean_size": 15.8}}}]}